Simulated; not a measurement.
{"formula": "C7H7CeN2O8", "space_group": "P-1", "property": "one free layer's structure and bands, and the energy to peel it off the crystal", "method": {"name": "r²SCAN+rVV10, with HSE06 for the gap that is marked so", "program": "dft", "known_error": "Layers with moments or a Hubbard U are all but untested against measurement, and in our tests of r²SCAN+rVV10 on others its exfoliation energies lay within the wide scatter of measurements for three crystals and 35% under the one measurement for a fourth, the gaps of 11 monolayers were on average a fifth narrower than tunnelling spectra give on a substrate (which itself narrows them), and the ionisation energies of three dichalcogenides were within 0.15 eV of the usual values on a substrate, so that with the narrow gaps their affinities came out 0.4 to 0.6 eV too large, while wide-gap BN's ionisation energy was 1.5 eV too small. Those tests were all without HSE06."}, "notes": ["Energies are for each Å² that the layer has in the crystal.", "The layers touch through hydrogen atoms and may be held by hydrogen bonds, which hold none of the crystals in our tests.", "Here k is in the reciprocal vectors of the layer's cell.", "The f electrons may fill other orbitals in each run in HSE06, which isn't checked, so those gaps are less sure.", "The layer's values leave out spin–orbit coupling.", "The free layer keeps the order of spins that it has within the crystal, and no other was tried.", "The shortest contact between the crystal's layers is N–H.", "The layer was relaxed with about 14 Å of vacuum between its images, keeping its symmetry, and wasn't tested for distortions or unstable vibrations.", "The space group and the ground state are the bulk crystal's, as are the sizes of the errors in the later notes, though their warnings about the method hold for the layer too.", "The remaining notes are on the crystal's structure and ground state.", "r²SCAN leaves the 4f electron of trivalent Ce at the Fermi level, which can make an insulator a metal. A partly filled 4f shell has several states in r²SCAN, and a calculation can end in one that is up to 0.1 eV per atom above the lowest.", "Beside the open 4f shell of trivalent Ce, Eu or Yb, the gap in r²SCAN+rVV10 usually opens at the 4f levels, and was 4 to 8 times too narrow in our tests on five oxides.", "r²SCAN+rVV10 can choose the wrong magnetic order, or give one to a crystal that really has none."], "caution": "Some of these results are doubtful; see the notes after them.", "structure": {"free_layer": {"layer_group_in_its_standard_setting": "p-1", "cell": {"a": 8.443, "b": 9.256, "gamma": 106.87}, "columns": ["element", "x", "y", "height_Å", "moment_within_its_sphere_μB"], "atoms": [["Ce", 0.7309, 0.1838, -0.124, 0.93], ["Ce", 0.2691, 0.8162, 0.124, 0.93], ["C", 0.0205, 0.8854, -4.274, 0.0], ["C", 0.268, 0.0643, -4.195, 0.0], ["C", 0.0553, 0.8231, -3.081, 0.0], ["C", 0.3048, 0.0024, -3.01, 0.0], ["C", 0.4656, 0.0642, -2.297, 0.0], ["C", 0.0129, 0.4988, -0.766, 0.0], ["C", 0.9303, 0.924, -0.026, 0.0], ["C", 0.0697, 0.076, 0.026, 0.0], ["C", 0.9871, 0.5012, 0.766, 0.0], ["C", 0.5344, 0.9358, 2.297, 0.0], ["C", 0.6952, 0.9976, 3.01, 0.0], ["C", 0.9447, 0.1769, 3.081, 0.0], ["C", 0.732, 0.9357, 4.195, 0.0], ["C", 0.9795, 0.1146, 4.274, 0.0], ["O", 0.5656, 0.1857, -2.646, 0.0], ["O", 0.8681, 0.1277, -2.424, 0.0], ["O", 0.903, 0.4045, -1.419, 0.0], ["O", 0.4926, 0.9858, -1.316, 0.0], ["O", 0.1401, 0.5908, -1.23, 0.0], ["O", 0.9714, 0.8055, -0.102, 0.0], ["O", 0.5078, 0.6953, -0.031, 0.0], ["O", 0.2162, 0.0677, -0.017, 0.0], ["O", 0.7838, 0.9323, 0.017, 0.0], ["O", 0.4923, 0.3047, 0.031, 0.0], ["O", 0.0287, 0.1945, 0.102, 0.0], ["O", 0.8599, 0.4092, 1.23, 0.0], ["O", 0.5074, 0.0143, 1.316, 0.0], ["O", 0.097, 0.5955, 1.419, 0.0], ["O", 0.1319, 0.8723, 2.424, 0.0], ["O", 0.4344, 0.8144, 2.646, 0.0], ["N", 0.1254, 0.006, -4.835, 0.0], ["N", 0.1977, 0.8822, -2.445, 0.0], ["N", 0.8024, 0.1178, 2.445, 0.0], ["N", 0.8746, 0.994, 4.835, 0.0], ["H", 0.9038, 0.8363, -4.783, 0.0], ["H", 0.3565, 0.1625, -4.624, 0.0], ["H", 0.7761, 0.1355, -2.972, 0.0], ["H", 0.9686, 0.7254, -2.631, 0.0], ["H", 0.9421, 0.2298, -2.453, 0.0], ["H", 0.4844, 0.3725, -0.681, 0.0], ["H", 0.6173, 0.772, -0.07, 0.0], ["H", 0.3827, 0.228, 0.07, 0.0], ["H", 0.5156, 0.6275, 0.681, 0.0], ["H", 0.0579, 0.7702, 2.453, 0.0], ["H", 0.0314, 0.2746, 2.631, 0.0], ["H", 0.2239, 0.8645, 2.972, 0.0], ["H", 0.6434, 0.8375, 4.624, 0.0], ["H", 0.0962, 0.1637, 4.783, 0.0]], "relaxed_in": "r²SCAN+rVV10"}, "bulk_crystal": {"cell": {"a": 7.821, "b": 8.589, "c": 8.662, "alpha": 115.48, "beta": 100.12, "gamma": 97.42}, "sites": [["Ce", "2i", 0.1641, 0.4202, 0.1755], ["C", "2i", 0.0719, 0.9953, 0.0715], ["C", "2i", 0.1096, 0.345, 0.7503], ["C", "2i", 0.2272, 0.221, 0.7462], ["C", "2i", 0.243, 0.0892, 0.5887], ["C", "2i", 0.4185, 0.1305, 0.9023], ["C", "2i", 0.4337, -0.0024, 0.7445], ["C", "2i", 0.4404, 0.5251, 0.5652], ["O", "2i", 0.0089, 0.3251, 0.6116], ["O", "2i", 0.0554, 0.8504, 0.0775], ["O", "2i", 0.0791, 0.7054, 0.7162], ["O", "2i", 0.1135, 0.467, 0.9026], ["O", "2i", 0.1927, 0.1318, 0.1708], ["O", "2i", 0.2832, 0.5268, 0.5019], ["O", "2i", 0.2978, 0.7279, 0.2512], ["O", "2i", 0.4922, 0.4392, 0.2784], ["N", "2i", 0.3121, 0.2395, 0.9037], ["N", "2i", 0.3441, 0.9756, 0.5881], ["H", "2i", 0.0236, 0.7184, 0.6135], ["H", "2i", 0.1608, 0.6315, 0.667], ["H", "2i", 0.1722, 0.0745, 0.4617], ["H", "2i", 0.226, 0.7768, 0.1864], ["H", "2i", 0.3233, 0.8156, 0.3794], ["H", "2i", 0.4931, 0.1509, 0.0299], ["H", "2i", 0.4782, 0.0902, 0.2554]], "relaxed_in": "r²SCAN+rVV10", "starting_structure": "a measured one from the Crystallography Open Database"}}, "values": {"exfoliation_energy_meV_per_Å2": null, "layer_band_gap_eV": null, "layer_spacing_in_the_crystal_Å": 6.18, "shortest_contact_between_layers_Å": 1.7}, "ground_state": {"method": "r²SCAN+rVV10", "program": "dft", "energy_above_hull_meV_per_atom": 148, "magnetic_order": "ferromagnetic", "kind_of_order_is_decided_in_this_method": false}, "notes_on_the_results": {"notes": ["The f electrons of the free layer may have filled other orbitals than in the crystal, since its energy falls unusually far as it relaxes. The state of the free layer is in doubt, since its cell was still changing at our limit on its steps. So the relaxed layer's figures are unreliable, and none is given as a value. Its structure is given as its runs left it.", "The layer changes its shape when it's freed, with atoms moving by up to 0.7 Å.", "The layer's gap comes out indirect, with its valence top at Γ and its conduction bottom at k = (0, 0.5), but by under 0.1 eV, too little for the method to settle.", "In HSE06, by the DFT code, at the same positions and without spin–orbit coupling, the layer's gap is 2.64 eV. The crystal's gap in HSE06 is 2.23 eV.", "The remaining notes are on the crystal's structure and ground state.", "The magnetic order is undecided, since the lowest states are too close to rank with confidence.", "The magnetic order is in doubt, since the runs that ranked the orders may have filled the orbitals differently."]}, "run_times": {"this_property": ["r²SCAN+rVV10 single point, 12 runs (50 atoms, spin-polarised): from 38 s (72 k-points) to 63 s (16 k-points, cell with vacuum) on 16 vCPUs (AMD EPYC), summing to 10 min.", "r²SCAN+rVV10 relaxation in a fixed cell, 13 runs (50 atoms, spin-polarised): from 76 s (12 k-points, cell with vacuum, 7 steps) to 5.9 min (12 k-points, cell with vacuum, 28 steps) on 16 vCPUs (AMD EPYC), summing to 38 min.", "r²SCAN+rVV10 single point with band energies, 2 runs (50 atoms, 16 k-points, spin-polarised, cell with vacuum): 3.1 min (bands at 58 k-points) and 3.4 min (bands at 62 k-points) on 16 vCPUs.", "HSE06 single point with band energies, 2 runs (50 atoms, bands at 2 k-points, spin-polarised): 23 min (18 k-points) and 53 min (4 k-points, cell with vacuum) on 32 vCPUs (AMD EPYC).", "Together these used 55 vCPU-hours."]}}